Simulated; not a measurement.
{"formula": "YTh2B6C3", "space_group": "P6/mmm", "property": "electric field gradients and quadrupole couplings", "method": {"name": "r²SCAN", "program": "dft", "known_error": "In our tests on 74 crystals, 83 quadrupole couplings of various elements lay typically 10% from the measured ones, and within 25% four times in five, though small ones can be far off."}, "notes": ["The gradients are for atoms at rest. Vzz is the tensor's principal value of largest size. A coupling is the size of eQVzz/h, for the isotope's tabulated quadrupole moment Q (Stone, IAEA, INDC(NDS)-0833, 2021).", "Spin–orbit coupling is left out, which can move the gradients at and beside Th. In our tests it moved some heavy elements' by next to nothing, and Bi's in Bi₂Se₃ by over half.", "We haven't compared a gradient at Th with measurement, so the known error doesn't cover it."], "caution": "Some of these results are doubtful; see the notes after them.", "structure": {"cell": {"a": 6.678, "c": 3.697}, "sites": [["Y", "1a", 0, 0, 0], ["Th", "2c", "1/3", "2/3", 0], ["B", "6k", 0.2764, 0, 0.5], ["C", "3g", 0.5, 0, 0.5]], "relaxed_in": "r²SCAN", "starting_structure": "a calculated one, made by putting other elements into a structure from the Materials Project or the Crystallography Open Database and relaxing it with the learned potential PET-OMat"}, "values": {"sites": {"Y": {"Vzz_1e21_V_per_m2": -2.45, "asymmetry": 0.0}, "Th": {"Vzz_1e21_V_per_m2": -16.6, "asymmetry": 0.0, "isotope": "229Th", "quadrupole_coupling_size_MHz": 1250, "highest_NQR_line_MHz": 375}, "B": {"Vzz_1e21_V_per_m2": 1.07, "asymmetry": 0.91, "Vzz_axis": "along c", "isotope": "11B", "quadrupole_coupling_size_MHz": 1.05, "highest_NQR_line_MHz": 0.593}, "C": {"Vzz_1e21_V_per_m2": 2.74, "asymmetry": 0.68}}}, "ground_state": {"method": "r²SCAN", "program": "dft", "energy_above_hull_meV_per_atom": 0, "magnetic_order": "none"}, "notes_on_the_results": {"notes": ["By Löwdin's projections, B's p orbital along the axis of Vzz holds 0.81 electrons, and the two across it 0.85 each on average. These counts move charge from anions to cations, so they compare only between sites with like neighbours, and to about 0.03 electron. In our tests an imbalance of under 0.2 electron followed the gradient poorly.", "At Y, Th and C, a coarser mesh of k-points may change the gradient by up to a quarter, or by 0.04 × 10²¹ V/m² where it is small.", "Where the asymmetry is near 1, Vzz's sign and axis say little."]}, "run_times": {"this_property": ["r²SCAN single point with electric field gradients (12 atoms, 1,700 k-points): 10 s on 16 vCPUs (Intel Xeon).", "r²SCAN single point with electric field gradients (12 atoms, 832 k-points): 11 s on 4 vCPUs (Intel Xeon).", "r²SCAN single point (12 atoms, 832 k-points): 19 s on 4 vCPUs (Intel Xeon).", "Together these used 4.7 vCPU-minutes."]}}